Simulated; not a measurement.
{"material": "amorphous Si₆₄B₁₈H₁₃C₅ at 2.414 g/cm³", "nominal_atomic_percent": {"B": 18.0, "C": 5.0, "H": 13.0, "Si": 64.0}, "how_its_cells_were_made": "Learned potentials (NEPs) cooled 6 melts of about 110 atoms (starting temperature 2300 to 2500 K) at 5 to 89 K/ps, at the stated density. Of several coolings of each, the amorphous one of lowest energy was annealed by the learned potential PET-MAD. The amorphous ones were 6 from NEP89. VASP, in r²SCAN+rVV10 without spin, then relaxed each glass's atoms at 0 K. Springs hindered gas molecules from forming while it was hot. The density is an input. So fast a quench leaves far more dangling bonds than a real film has, and the composition may really crystallise or unmix.", "remarks": ["Some of these results are doubtful; see the notes after them."], "cell": "Number 6 of 6. One cell's values scatter about the glass's.", "atoms_in_the_cell": {"B": 20, "C": 6, "H": 14, "Si": 70}, "structure": {"method": "A learned potential's quench, last relaxed in r²SCAN+rVV10 by our DFT code.", "cubic_cell_side_angstrom": 11.599, "positions_angstrom": {"B": [[8.36, 2.3, 1.69], [11.13, 9.81, 7.63], [10.54, 9.55, 4.33], [2.96, 3.92, 9.62], [5.56, 8.72, 1.64], [4.77, 8.87, 3.19], [7.73, 2.72, 4.77], [6.03, 3.8, 11.32], [5.78, 9.44, 4.49], [7.53, 0.9, 10.31], [9.37, 3.73, 1.82], [7.35, 10.18, 4.19], [2.06, 9.31, 10.43], [5.54, 7.69, 4.29], [3.15, 1.89, 2.32], [5.26, 7.31, 2.59], [5.3, 11.58, 7.56], [6.67, 7.43, 1.59], [6.81, 6.71, 3.18], [5.2, 3.14, 4.87]], "C": [[7.98, 10.71, 2.82], [6.67, 0.27, 7.21], [8.41, 1.35, 4.78], [11.33, 8.18, 4.71], [6.59, 3.22, 5.7], [6.91, 5.23, 3.62]], "H": [[3.68, 2.96, 2.49], [6.54, 2.83, 6.71], [5.04, 4.4, 0.03], [4.59, 1.99, 4.76], [0.28, 10.06, 8.54], [3.41, 3.38, 10.61], [9.42, 3.06, 10.68], [4.84, 8.88, 0.67], [1.42, 10.21, 9.92], [5.31, 9.76, 5.55], [10.08, 8.71, 11.49], [11.23, 10.55, 4.51], [7.1, 4.3, 0.0], [10.22, 10.0, 1.4]], "Si": [[6.58, 10.46, 1.59], [11.47, 5.93, 11.42], [8.83, 7.28, 2.59], [6.39, 2.61, 1.48], [1.07, 3.77, 0.38], [3.93, 0.64, 10.67], [11.53, 4.92, 7.91], [3.65, 3.65, 6.07], [2.24, 5.89, 4.1], [3.14, 5.84, 10.16], [6.82, 5.08, 5.51], [1.73, 9.53, 0.8], [9.55, 9.8, 10.62], [5.1, 0.55, 4.17], [9.78, 8.75, 8.56], [9.42, 5.5, 1.04], [1.75, 2.34, 5.91], [7.43, 10.65, 11.0], [7.11, 0.2, 5.42], [10.27, 6.6, 4.52], [2.43, 5.71, 0.78], [0.15, 4.81, 3.99], [2.33, 1.51, 0.56], [5.76, 7.91, 7.88], [9.54, 2.42, 7.97], [3.94, 5.75, 2.51], [8.95, 9.89, 5.55], [11.56, 1.47, 8.99], [0.61, 11.59, 0.96], [3.79, 1.13, 8.38], [8.52, 4.55, 8.51], [5.15, 6.67, 5.96], [11.26, 3.33, 2.21], [1.2, 7.86, 3.61], [5.41, 6.28, 9.67], [8.85, 6.02, 10.4], [2.86, 9.41, 2.94], [1.79, 1.38, 3.79], [9.97, 1.64, 5.78], [3.07, 5.85, 6.22], [5.01, 0.73, 1.84], [10.7, 0.27, 10.84], [4.29, 9.82, 7.75], [1.64, 7.55, 9.63], [10.82, 6.74, 9.24], [1.02, 3.53, 9.52], [1.36, 6.77, 7.43], [2.95, 11.14, 4.46], [11.37, 3.54, 5.91], [0.81, 7.45, 1.34], [1.68, 0.64, 7.51], [8.77, 5.95, 6.46], [0.51, 8.65, 6.36], [4.27, 3.36, 8.23], [9.48, 9.57, 2.62], [8.97, 1.8, 11.39], [8.02, 8.09, 7.13], [11.28, 1.03, 2.84], [2.33, 10.18, 6.46], [9.9, 11.3, 7.19], [8.82, 0.84, 2.99], [8.22, 3.97, 3.33], [8.02, 0.65, 8.41], [5.9, 1.85, 10.72], [7.45, 8.22, 4.68], [6.24, 4.09, 9.21], [6.92, 7.12, 11.24], [6.02, 9.03, 10.22], [3.89, 9.94, 10.05], [5.44, 4.07, 3.09]]}}, "density": {"method": "It's an input.", "g_per_cm3": 2.41}, "pressure": {"method": "The static pressure at that density, in r²SCAN+rVV10 by our DFT code.", "known_error": "It was within 1.5 GPa of VASP's in 19 films. It depends on the quench, and isn't a prediction of a deposited film's stress.", "gpa": 2.7}, "thermal_conductivity": {"method": "Calculated by the harmonic theory of Allen and Feldman, in r²SCAN+rVV10 without spin, by our plane-wave PAW DFT code. That relaxed the cell's atoms again at its volume, to 0.003 eV/Å, and found its force constants by perturbation theory, at 500 eV and the k-point (¼, ¼, ¼). They were interpolated to 4×4×4 wavevectors. The long-ranged forces of the Born charges are left out in this cell, where the filled and empty levels at that k-point, which may be a defect's, lie within 0.5 eV, and the levels there are smeared by 0.05 eV. A mode's diffusivity sums its couplings to the others by the heat flux, and we gave that sum's delta function a Gaussian's standard deviation of 1.2 meV, which is four spacings of the lower half of the modes. The modes have Bose–Einstein statistics, and the structure is frozen at every temperature. Anharmonicity, the long free paths of sound waves, any electrons' heat and a film's interfaces are left out.", "known_error": "It failed its check, and can read far too low. For 17 films of silicon nitride, silicon and carbon at room temperature, it gave a median 0.7 of the measured value, and 0.4 to 1.0 for eight in ten. It told them apart no better than one constant does. Hydrogenated silicon came out at a third of the measured value, and a bulk diamond-like carbon at under a tenth. Three carbon films read 0.8 to 1.5 at room temperature, and 0.4 to 0.9 at 100 K.", "cautions": ["Some of these results are doubtful; see the notes after them."], "at_300_k_w_per_m_k": 0.702, "along_x_y_and_z_at_300_k_w_per_m_k": [0.699, 0.698, 0.71], "by_temperature_w_per_m_k": {"100 K": 0.415, "150 K": 0.548, "200 K": 0.625, "250 K": 0.672, "300 K": 0.702, "400 K": 0.736, "500 K": 0.754, "600 K": 0.764}, "notes_on_the_results": {"cautions": ["In this cell, halving or doubling the Gaussian changes the value at 100 K by 12%."]}}, "notes_on_the_results": {"remarks": ["The cells together hold free molecules, which a real film might lose: 1 CH4."]}, "run_times": ["r²SCAN+rVV10 relaxation, perturbation theory and Allen–Feldman sums in our DFT code (110 atoms): 667 s on 16 vCPUs (AMD EPYC)."]}